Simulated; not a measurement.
{"formula": "ZnSiO3", "space_group": "C2/c", "property": "Raman spectrum", "method": {"name": "harmonic modes at Γ, from force constants, Born charges and Raman tensors by perturbation theory in r²SCAN, with Placzek's formula for a powder's areas at 532 nm and 300 K, off resonance", "program": "The DFT code, with our own scripts for the modes, their symmetries and their areas", "known_error": "In our tests on 40 insulators, half of 110 measured Raman lines were met within 1.4%, and nine in ten within 7%; the line of largest area was the one that is measured strongest in 8 of 10 crystals (whose spectra we took from memory), and no efficiency was set against a measured one."}, "notes": ["Strongest means of largest area. Widths aren't calculated, and a narrow line may stand taller.", "Only a few kinds of bond are examined in naming a mode's motion, so it may also stretch others.", "The remaining notes are on the crystal's structure and ground state.", "The measured crystal that matches it was made under high pressure, and may be only metastable at normal pressure.", "The gap in r²SCAN is typically 20 to 30% too narrow, by our tests."], "values": {"lines_allowed_by_symmetry": 30, "strongest_line_cm-1": 306, "strongest_line_percent_of_area": 19, "strongest_line_efficiency_1e-9_per_cm_per_sr": 23, "total_efficiency_1e-9_per_cm_per_sr": 120, "lines": [{"frequency_cm-1": 97, "symmetry": "Bg", "area_percent_of_strongest": 24, "kinetic_energy_and_motion": "Zn 83%"}, {"frequency_cm-1": 107, "symmetry": "Ag", "area_percent_of_strongest": 40, "kinetic_energy_and_motion": "Zn 78%, O 17%"}, {"frequency_cm-1": 118, "symmetry": "Bg", "area_percent_of_strongest": "<1", "kinetic_energy_and_motion": "Zn 78%"}, {"frequency_cm-1": 125, "symmetry": "Ag", "area_percent_of_strongest": 12, "kinetic_energy_and_motion": "Zn 53%, O 33%"}, {"frequency_cm-1": 136, "symmetry": "Bg", "area_percent_of_strongest": 2, "kinetic_energy_and_motion": "Zn 64%, O 28%"}, {"frequency_cm-1": 139, "symmetry": "Ag", "area_percent_of_strongest": 41, "kinetic_energy_and_motion": "Zn 42%, O 39%, Si 19%"}, {"frequency_cm-1": 153, "symmetry": "Bg", "area_percent_of_strongest": 4, "kinetic_energy_and_motion": "O 65%, Si 19%, Zn 16%"}, {"frequency_cm-1": 227, "symmetry": "Bg", "area_percent_of_strongest": 2, "kinetic_energy_and_motion": "Zn 57%, O 29%"}, {"frequency_cm-1": 234, "symmetry": "Ag", "area_percent_of_strongest": 3, "kinetic_energy_and_motion": "O 66%, Si 26%"}, {"frequency_cm-1": 250, "symmetry": "Bg", "area_percent_of_strongest": 1, "kinetic_energy_and_motion": "O 58%, Zn 36%"}, {"frequency_cm-1": 259, "symmetry": "Ag", "area_percent_of_strongest": 39, "kinetic_energy_and_motion": "O 62%, Si 27%"}, {"frequency_cm-1": 305, "symmetry": "Bg", "area_percent_of_strongest": 5, "kinetic_energy_and_motion": "O 74%, Zn 24%"}, {"frequency_cm-1": 306, "symmetry": "Ag", "area_percent_of_strongest": 100, "kinetic_energy_and_motion": "O 96%"}, {"frequency_cm-1": 336, "symmetry": "Ag", "area_percent_of_strongest": 44, "kinetic_energy_and_motion": "O 80%, Si 19%"}, {"frequency_cm-1": 362, "symmetry": "Bg", "area_percent_of_strongest": 9, "kinetic_energy_and_motion": "O 87%"}, {"frequency_cm-1": 392, "symmetry": "Ag", "area_percent_of_strongest": 37, "kinetic_energy_and_motion": "O 86%"}, {"frequency_cm-1": 431, "symmetry": "Bg", "area_percent_of_strongest": 2, "kinetic_energy_and_motion": "O 49%, Si 41%"}, {"frequency_cm-1": 452, "symmetry": "Bg", "area_percent_of_strongest": 3, "kinetic_energy_and_motion": "O 80%"}, {"frequency_cm-1": 518, "symmetry": "Ag", "area_percent_of_strongest": 2, "kinetic_energy_and_motion": "O 65%, Si 33%"}, {"frequency_cm-1": 533, "symmetry": "Bg", "area_percent_of_strongest": "<1", "kinetic_energy_and_motion": "O 90%"}, {"frequency_cm-1": 538, "symmetry": "Ag", "area_percent_of_strongest": 20, "kinetic_energy_and_motion": "O 86%"}, {"frequency_cm-1": 554, "symmetry": "Bg", "area_percent_of_strongest": "<1", "kinetic_energy_and_motion": "O 63%, Si 24%"}, {"frequency_cm-1": 661, "symmetry": "Ag", "area_percent_of_strongest": 57, "kinetic_energy_and_motion": "O 67%, Si 33%"}, {"frequency_cm-1": 783, "symmetry": "Bg", "area_percent_of_strongest": 1, "kinetic_energy_and_motion": "Si 83%, O 17%; stretches Si–O"}, {"frequency_cm-1": 855, "symmetry": "Bg", "area_percent_of_strongest": 3, "kinetic_energy_and_motion": "O 81%, Si 19%; stretches Si–O"}, {"frequency_cm-1": 933, "symmetry": "Ag", "area_percent_of_strongest": 3, "kinetic_energy_and_motion": "O 56%, Si 43%; stretches Si–O"}, {"frequency_cm-1": 968, "symmetry": "Bg", "area_percent_of_strongest": 4, "kinetic_energy_and_motion": "O 63%, Si 37%; stretches Si–O"}, {"frequency_cm-1": 984, "symmetry": "Ag", "area_percent_of_strongest": 52, "kinetic_energy_and_motion": "O 71%, Si 29%; stretches Si–O"}, {"frequency_cm-1": 1016, "symmetry": "Ag", "area_percent_of_strongest": 5, "kinetic_energy_and_motion": "O 76%, Si 24%; stretches Si–O"}, {"frequency_cm-1": 1066, "symmetry": "Bg", "area_percent_of_strongest": "<1", "kinetic_energy_and_motion": "O 86%; stretches Si–O"}], "optical_modes_by_where_symmetry_allows_them": {"Raman": "14Ag + 16Bg", "infrared": "13Au + 14Bu"}, "mean_electronic_permittivity": 3.05}, "structure": {"cell": {"a": 9.8, "b": 9.204, "c": 5.294, "beta": 111.72}, "sites": [["Zn", "4e", 0, 0.109, 0.25], ["Zn", "4e", 0, 0.766, 0.25], ["Si", "8f", 0.1976, 0.4154, 0.2334], ["O", "8f", 0.1207, 0.2606, 0.1253], ["O", "8f", 0.1231, 0.0865, 0.644], ["O", "8f", 0.1448, 0.4735, 0.4737]], "relaxed_in": "r²SCAN", "starting_structure": "a measured one from the Crystallography Open Database"}, "ground_state": {"method": "r²SCAN", "program": "dft", "energy_above_hull_meV_per_atom": 28, "magnetic_order": "none"}, "notes_on_the_results": {"notes": ["In the vibration at 306 cm⁻¹, with the largest move of an atom taken as 0.1 Å, the first-order changes of length include −0.02 to +0.03 Å for Zn–O (1.91 to 2.09 Å long, and changing most at 2.09).", "A separate calculation of its harmonic spectrum, by frozen waves, found no imaginary mode at its own wavevectors."]}, "run_times": {"this_property": ["r²SCAN DFPT Γ-point phonons, permittivity and Born charges with their ground state (20 atoms, 45 k-points, further k-points of its own for the field's response): 4 s on one H100 GPU.", "r²SCAN DFPT Raman tensors and χ⁽²⁾ with their ground state (20 atoms, 3×3×3 k-mesh, 80-point k-mesh for the density and further k-points of its own for the field's response): 74 s on 16 vCPUs (AMD EPYC).", "Together these used 20 vCPU-minutes and 4 s of an H100."]}}